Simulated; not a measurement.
{"formula": "GaGeS", "space_group": "R-3m", "property": "phonon spectrum", "method": {"name": "harmonic phonons by finite displacements in r²SCAN+rVV10", "program": "The DFT code for the forces and phonopy 4.13 for the interpolation, with our own scripts for the force constants and sums", "known_error": "In our tests of r²SCAN on insulators without moments, the highest optical frequency at Γ, without any longitudinal shift, was typically 1.3% from the measured one (91 crystals) and the entropy at 298 K 1.2% (62), with nine in ten within about 6 and 4%, but one soft polar mode was 30% too low."}, "notes": ["The force constants are from frozen waves at 4 distinct wavevectors, on a superlattice that is at least 7 Å across.", "The LO–TO splitting is from Born charges and ε∞ found by perturbation theory with r²SCAN.", "The sums over the modes are given whether or not the crystal survives to each temperature, and leave out anharmonicity and thermal expansion.", "An instability between the calculated wavevectors could be missed, as could a weak one to a uniform strain.", "The Debye temperature is that of a Debye spectrum with the same mean frequency, and can lie far from the usual one, which rests on the sound waves.", "The dispersion's lines are in the reciprocal axes of the conventional cell, and run from Γ up to the wave that doubles the primitive cell. A point with * is interpolated, which is least sure for the lowest branches, and can make a real mode imaginary. At ζ = 0 the longitudinal modes have their shift for that direction. On a superlattice under 10 Å across, a low mode with * can be off by half or more, as one was in our test of HfVGe.", "Wavevectors q are in the reciprocal axes of the conventional cell."], "caution": "Some of these results are doubtful; see the notes after them.", "structure": {"cell": {"a": 3.765, "c": 32.453}, "sites": [["Ga", "6c", 0, 0, 0.2447], ["Ge", "6c", 0, 0, 0.3192], ["S", "6c", 0, 0, 0.1185]], "relaxed_in": "r²SCAN+rVV10", "starting_structure": "a calculated one from the Alexandria database"}, "values": {"has_imaginary_modes": false, "highest_frequency_cm-1": 330, "optical_frequencies_at_gamma_cm-1": [60, 60, 68, 68, 126, 206, 263, 263, 264, 264, 281, 306, 321, 321, 330], "frequencies_at_zone_boundary_cm-1": {"q = (0, 0, 3/2)": [19, 19, 34, 55, 55, 70, 70, 116, 212, 262, 262, 265, 265, 278, 321, 321, 321, 328], "q = (0, 1/2, 1)": [60, 71, 87, 101, 105, 141, 144, 215, 228, 259, 263, 266, 278, 291, 300, 316, 322, 323], "q = (1/2, 0, 1/2)": [61, 69, 87, 102, 104, 138, 146, 218, 225, 258, 264, 268, 274, 293, 300, 316, 320, 325]}, "dispersion_cm-1": {"(ζ, 0, 0)": {"ζ = 0": [0, 0, 0, 60, 60, 68, 68, 126, 206, 263, 264, 264, 281, 306, 308, 321, 321, 330], "ζ = 3/8*": [56, 66, 82, 98, 99, 130, 152, 199, 222, 259, 264, 264, 276, 297, 308, 317, 318, 324], "ζ = 3/4*": [44, 54, 68, 80, 92, 114, 140, 162, 208, 261, 263, 264, 283, 308, 309, 318, 318, 320], "ζ = 9/8*": [27, 35, 49, 63, 78, 82, 100, 129, 208, 262, 264, 269, 281, 296, 312, 320, 321, 323], "ζ = 3/2": [60, 71, 87, 101, 105, 141, 144, 215, 228, 259, 263, 266, 278, 291, 300, 316, 322, 323]}, "(ζ, ζ, 0)": {"ζ = 0": [0, 0, 0, 60, 60, 68, 68, 126, 206, 263, 264, 264, 281, 306, 308, 321, 321, 330], "ζ = 1/6*": [50, 63, 72, 96, 104, 123, 138, 170, 210, 261, 262, 269, 282, 306, 307, 315, 318, 321], "ζ = 1/4*": [66, 74, 80, 110, 128, 148, 151, 199, 219, 264, 264, 275, 276, 289, 299, 315, 315, 321], "ζ = 1/3*": [74, 74, 83, 103, 142, 162, 164, 213, 214, 264, 265, 276, 278, 285, 288, 314, 314, 322], "ζ = 1/2": [60, 71, 87, 101, 105, 141, 144, 215, 228, 259, 263, 266, 278, 291, 300, 316, 322, 323]}, "(0, 0, ζ)": {"ζ = 0": [0, 0, 0, 60, 60, 68, 68, 126, 207, 263, 263, 264, 264, 281, 318, 321, 321, 330], "ζ = 3/8*": [7, 7, 12, 59, 59, 68, 68, 125, 208, 263, 263, 264, 264, 280, 319, 321, 321, 330], "ζ = 3/4*": [13, 13, 23, 57, 57, 69, 69, 121, 210, 263, 263, 264, 264, 279, 320, 321, 321, 329], "ζ = 9/8*": [18, 18, 31, 56, 56, 69, 69, 118, 212, 262, 262, 264, 264, 279, 321, 321, 321, 329], "ζ = 3/2": [19, 19, 34, 55, 55, 70, 70, 116, 212, 262, 262, 265, 265, 278, 321, 321, 321, 328]}}, "density_of_states": {"bin_width_cm-1": 20, "percent_of_modes": [0, 1, 4, 10, 6, 6, 5, 6, 1, 1, 6, 1, 2, 18, 8, 16, 7]}, "mean_frequency_cm-1": 205, "mean_frequency_by_element_cm-1": {"Ga": 167, "Ge": 209, "S": 239}, "debye_temperature_of_the_mean_frequency_K": 393, "widest_gap_cm-1": 30, "branch_groups": [{"branches": 9, "range_cm-1": [0, 228], "kinetic_energy_percent": {"Ga": 47, "Ge": 33, "S": 20}}, {"branches": 9, "range_cm-1": [258, 330], "kinetic_energy_percent": {"S": 47, "Ge": 33, "Ga": 20}}], "zero_point_energy_meV_per_atom": 38.1, "vibrational_free_energy_meV_per_atom": {"50 K": 38, "100 K": 34, "200 K": 17, "298 K": -9, "600 K": -133, "1000 K": -356}, "vibrational_entropy_J_per_K_mol_atoms": {"50 K": 3.5, "100 K": 10.0, "200 K": 21.8, "298 K": 30.4, "600 K": 47.0, "1000 K": 59.5}, "isochoric_heat_capacity_J_per_K_mol_atoms": {"50 K": 6.1, "100 K": 13.1, "200 K": 20.4, "298 K": 22.7, "600 K": 24.3, "1000 K": 24.7}, "isochoric_specific_heat_at_298_K_J_per_g_K": 0.39, "mean_on_site_force_constant_N_per_m": {"Ga": 146, "Ge": 237, "S": 119}, "rms_displacement_along_one_axis_at_298_K_Å": {"Ga": 0.105, "Ge": 0.108, "S": 0.105}, "rms_displacement_along_one_axis_at_0_K_Å": {"Ga": 0.045, "Ge": 0.043, "S": 0.053}, "rms_displacement_by_axis_at_298_K_Å": {"Ga": {"c": 0.111, "perpendicular to c": 0.102}, "Ge": {"c": 0.107, "perpendicular to c": 0.109}, "S": {"c": 0.119, "perpendicular to c": 0.097}}}, "ground_state": {"method": "r²SCAN+rVV10", "program": "dft", "energy_above_hull_meV_per_atom": 50, "magnetic_order": "none"}, "notes_on_the_results": {"notes": ["The optical frequencies at Γ are without the shift of the longitudinal modes, which takes none above the highest.", "The zone's boundary is listed only where a wave doubles the cell. The softest mode there has 48% of its kinetic energy on Ge, 36% on Ga and 16% on S, and moves the atoms mostly perpendicular to c. Ge moves furthest.", "The displacements are rough, since they rest on long waves that slide layers, chains or molecules past one another.", "The remaining notes are on the crystal's structure and ground state.", "In r²SCAN+rVV10, a gap as narrow as this crystal's is often half the real one, or less."]}, "run_times": {"this_property": ["r²SCAN+rVV10 single point (6 atoms, 512 k-points): 15 s on 4 vCPUs (AMD EPYC).", "r²SCAN+rVV10 single point, 22 runs: from 13 s (6 atoms, 512 k-points) to 21 s (12 atoms, 256 k-points) on 16 vCPUs (AMD EPYC), summing to 6.3 min.", "r²SCAN DFPT permittivity and Born charges with their ground state (6 atoms, 432 k-points, further k-points of its own for the field's response): 31 s on 16 vCPUs (AMD EPYC).", "phonopy, phonon spectrum and thermal properties from given force constants (6 atoms): 2 s on 4 vCPUs (AMD EPYC).", "phonopy, phonon density of states from given force constants (6 atoms): 2 s on 4 vCPUs (AMD EPYC).", "phonopy, phonon dispersion from given force constants (6 atoms): 1 s on 4 vCPUs (AMD EPYC).", "Together these used 1.8 vCPU-hours."]}}